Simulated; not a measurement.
{"formula": "Al4SnO7", "space_group": "Pmn2_1", "property": "point defect", "of": {"defect": "interstitial Al"}, "method": {"name": "HSE06 supercell at one k-point, with the atoms held where r²SCAN left them after a search in PBEsol, and corrected for its size", "program": "VASP 6.6.1, with our DFT code for the band gap and the permittivities, and pydefect 0.10.1 for the correction"}, "notes": ["Charges from +3 to +1 were calculated, in a supercell of 96 atoms whose images lie 10.4 Å apart. There, at one mean-value k-point, away from Γ, VASP relaxed eight defect structures with PBEsol, and then, with r²SCAN, the best at each charge that the defect held. A relaxation stops, often at its first step in the second functional, once it is predicted to gain under 4 meV more in the first or 8 meV in the second, and that gain is counted. One that runs out of steps may have up to 50 meV left. The size correction (after Kumagai and Oba) uses a static permittivity of 5.7 to 8.5 by axis.", "Each charge's spin was chosen at a k-point that splits degenerate levels, and in PBEsol unless another came close there, so a higher one may be the true one. Only its likeliest places were calculated, so a lower one may have been missed. Only the nearest neighbours are listed, so longer bonds may be left out.", "The remaining notes are on the crystal's structure and ground state.", "The gap in r²SCAN is typically 20 to 30% too narrow, by our tests."], "caution": "Some of these results are doubtful; see the notes after them.", "structure": {"cell": {"a": 12.64, "b": 5.177, "c": 4.966}, "sites": [["Al", "4b", 0.1207, 0.1699, 0], ["Al", "4b", 0.2443, 0.6732, 0.0139], ["Sn", "2a", 0, 0.6663, 0.3401], ["O", "2a", 0, 0.3104, 0.1005], ["O", "4b", 0.1237, 0.8375, 0.0835], ["O", "4b", 0.1479, 0.1957, 0.6646], ["O", "4b", 0.2199, 0.3643, 0.1676]], "relaxed_in": "r²SCAN", "starting_structure": "a calculated one from the Alexandria database"}, "values": {"host_band_gap_eV": 4.67, "stable_charges": [3, 2, 1, 0], "further_charges_may_be_stable": true, "transition_levels": [{"charges": "+3/+2", "above_valence_band_eV": 1.44, "below_conduction_band_eV": 3.23}, {"charges": "+2/+1", "above_valence_band_eV": 2.36, "below_conduction_band_eV": 2.31}, {"charges": "+1/0", "above_valence_band_eV": null, "below_conduction_band_eV": null}]}, "ground_state": {"method": "r²SCAN", "program": "our DFT code", "energy_above_hull_meV_per_atom": 110, "magnetic_order": "none"}, "notes_on_the_results": {"notes": ["VASP then ran HSE06 on three of the defect's structures and on the perfect cell, with the atoms held. Those are the states that were stable in r²SCAN or might become so, and the hybrid hasn't tested any other charge. The valence-band top is the perfect cell's highest level, moved by r²SCAN's step from its k-point to the true top, and the gap of 4.7 eV is HSE06's by our DFT code. These values leave out spin–orbit coupling, which narrows the ground state's gap by 0.02 eV.", "As the Fermi level rises through the gap, the defect's charge goes from +3 to +2, then +1, then 0. (+3/+2) lies 1.44 eV above the valence-band top and 3.23 eV below the conduction-band bottom. (+2/+1) lies 2.36 eV above the valence-band top and 2.31 eV below the conduction-band bottom. (+1/0) isn't settled: at a charge of 0, its electron might trap itself in so polar a crystal, and no distortion that would trap it was calculated. It isn't known whether the defect can turn negative.", "Counting from the valence-band top, the study from r²SCAN's energies, in the same gap, has (+3/+2) at 1.47 eV; (+2/+1) at 2.42 eV; (+1/0) not settled.", "At a charge of +3, it has 3 O at 1.77 Å, and one Sn atom has moved 1.3 Å away from it. At a charge of +2, with one unpaired electron and 53% of the atoms' spin on one Sn, it has 3 O at 1.79 Å, and one Sn atom has moved 1.1 Å away from it. At a charge of +1, it has 3 O at 1.81 to 1.86 Å, and one Sn atom has moved 1.3 Å away from it.", "HSE06 often makes so wide a gap too narrow, by a few tenths of an eV or, in the widest, by over 2 eV, so levels may lie further from one edge or both than is given, and one just inside the true gap may be missed."], "on_the_method": {"known_error": "This sort of defect wasn't checked systematically, but donors' levels deeper than 0.1 eV were 0.3 eV from measured ones on average, and anion vacancies' 0.5 eV."}}, "run_times": {"this_property": ["Our DFT code, r²SCAN single point (24 atoms, 32 k-points): 14 s on 4 vCPUs (AMD EPYC).", "Our DFT code, HSE06 single point with band energies (24 atoms, 18 k-points, bands at 1 k-point): 74 s on 16 vCPUs (AMD EPYC).", "Our DFT code, r²SCAN single point with band energies (24 atoms, 64 k-points, bands at 4 k-points): 19 s on 4 vCPUs (AMD EPYC).", "Our DFT code, r²SCAN DFPT Γ-point phonons, permittivity and Born charges with their ground state (24 atoms, 32 k-points, further k-points of its own for the field's response): 62 s on 16 vCPUs (AMD EPYC).", "pydefect, finite-size charge corrections, 14 runs: 2 to 3 s each on 4 vCPUs (AMD EPYC), summing to 32 s.", "Its runs, timed or not, include those on the perfect crystal, and the semilocal search for the defect's structures."]}}